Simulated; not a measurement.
{"formula": "Mg3Rh2Si", "space_group": "Fd-3m", "property": "electric field gradients and quadrupole couplings", "method": {"name": "r²SCAN", "program": "dft", "known_error": "In our tests on 74 crystals, 83 quadrupole couplings of various elements lay typically 10% from the measured ones, and within 25% four times in five, though small ones can be far off."}, "notes": ["The gradients are for atoms at rest. Vzz is the tensor's principal value of largest size. A coupling is the size of eQVzz/h, for the isotope's tabulated quadrupole moment Q (Stone, IAEA, INDC(NDS)-0833, 2021)."], "caution": "Some of these results are doubtful; see the notes after them.", "values": {"sites": {"Mg": {"Vzz_1e21_V_per_m2": -2.37, "asymmetry": 0.41, "Vzz_axis": "along ⟨110⟩ (towards a neighbouring Rh)", "isotope": "25Mg", "quadrupole_coupling_size_MHz": 11.4, "highest_NQR_line_MHz": 3.31}, "Rh": {"Vzz_1e21_V_per_m2": -6.57, "asymmetry": 0.0}, "Si": {"Vzz_1e21_V_per_m2": -2.5, "asymmetry": 0.0}}}, "structure": {"origin_choice": 2, "cell": {"a": 11.556}, "sites": [["Mg", "48f", 0.4276, 0.125, 0.125], ["Rh", "32e", 0.2106, 0.2106, 0.2106], ["Si", "16c", 0, 0, 0]], "relaxed_in": "r²SCAN", "starting_structure": "a guess, made by putting other elements into another crystal's structure, and relaxing or resizing it with learned potentials"}, "ground_state": {"method": "r²SCAN", "program": "dft", "energy_above_hull_meV_per_atom": 0, "magnetic_order": "none"}, "notes_on_the_results": {"notes": ["At Rh and Si, a coarser mesh of k-points may change the gradient by up to a quarter, or by 0.04 × 10²¹ V/m² where it is small."]}, "run_times": {"this_property": ["r²SCAN single point with electric field gradients (24 atoms, 8×8×8 k-mesh): 10 s on 16 vCPUs (AMD EPYC).", "r²SCAN single point with electric field gradients (24 atoms, 6×6×6 k-mesh): 24 s on 4 vCPUs (Intel Xeon).", "Together these used 4.3 vCPU-minutes."]}}